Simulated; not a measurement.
{"compound": "Ga(C14H23N2O2)(Me)2", "formula": "C16H29GaN2O2", "g_per_mol": 351.1, "ligands_with_charges_guessed_from_their_bond_lengths": {"C14H23N2O2": "CC(C1=NC(C(C)C)CO1)=C1[N-]C(C(C)C)CO1, bound by 2 N in the start", "Me": "[CH3-], bound by 1 C in the start"}, "crystal": "This packing is hypothetical. The start is the measured structure of Al(C14H23N2O2)(Me)2 (at 173 K, Dagorne Samuel et al., 2004, doi:10.1021/om0400245; COD 4062660), with its Al replaced by Ga. A real crystal of the compound, if there is one, may pack or join in another way, which would probably make it less volatile. As it's used here, it's in P2_12_12_1 and is made of molecules, with 8 C16H29GaN2O2 in a primitive cell.", "method": "Plane-wave PAW DFT in VASP 6.6.1, at 520 eV, without spin–orbit coupling. rev-vdW-DF2 relaxed the crystal, with its cell and in its starting symmetry unless a mode at Γ proved clearly unstable, and the free molecule. r²SCAN-D4, r²SCAN+rVV10 and, in all but the dearest crystals, PBE0-D4 are single points on those structures. The compound is taken to stay this crystal and to evaporate whole: melting, other crystal forms, the loss of a ligand and decomposition weren't calculated, so a value doesn't show that it can be sublimed. Each molecule is in a cube that keeps it over 9 Å from its images, with a dipole correction. The crystal's k-mesh is 2×1×1 for its energies, in a primitive cell of 12.4×16.7×17.3 Å, and repeats over at least 10.5 Å for its relaxation. PBE0's exact exchange is cut off at 7 Å in both phases. No larger or smaller molecule was tried in the vapour. Its vibrations weren't calculated, so it has no vapour pressure, and the crystal's stability is untested.", "known_errors": ["In a check against measurements, rev-vdW-DF2 met our marks for enthalpies and temperatures, but missed our mark for changes between like compounds. They're mostly halides, carbonyls, cyclopentadienyls and β-diketonates, with no amide or alkoxide. Some vibrations, single points and gases' shapes were redone after its first scores.", "On 69 measured crystals the enthalpy's mean error was 13% in rev-vdW-DF2, 13% in r²SCAN-D4, 19% in r²SCAN+rVV10 and 11% in PBE0-D4, with biases of +8%, +3%, +17% and +3%. Part of that is the measurements', as two of one compound differ by 13% on average, in the 39 that have several. In rev-vdW-DF2 the change between 92 like pairs was off by 14 kJ/mol (81% of its mean size), with the right sign in 40 of the 53 changes of 10 kJ/mol or more.", "On 29, the kelvins at which a measured pressure is reached were off by 8%, 12%, 8% and 12%, in that order of methods, and the pressures by a mean 1.0, 1.6, 1.0 and 1.7 powers of ten. For the 16 metal-organics, hypothetical packings included, log10 of the calculated pressure over the measured one averaged +1.2, +1.9, +0.1 and +2.4, and 9 M(acac)3's entropies of sublimation were 12 to 20% too high, which r²SCAN+rVV10's high enthalpies offset.", "Hypothetical packings were off by 24% in 25 enthalpies and 15% in 6 temperatures, in rev-vdW-DF2. The worst temperature, ZrBr4's, was off by -44%.", "A second DFT program, our DFT code, repeated 44 early crystals' static energies on the same structures. It differed by a mean 1.5% in r²SCAN+rVV10, but was always lower in rev-vdW-DF2: by 4 to 7% for compounds with carbon, and by up to 18% for halides.", "In small crystals, 680 eV (six tested) or finer grids (five) moved the static energies by 0.6% at most. Another 3 Å on the least vacuum and the mesh's least repeat (eleven) moved them by up to 0.3%, or 2% in SbI3. A larger cell for the vibrations moved six crystals' entropies by up to 1.6%, and their lowest optical modes by up to 7%, but in 39 whose first cell had forces of over 0.04 eV/Å it moved the entropy by up to 6%, and in 17 of those a low mode by 10 to 58%. ", "For a random 30 early molecules of over 35 atoms, a longer search of the gas's shapes, from another seed, gained at most 0.6 kJ/mol (0.3% of the static energy). "], "spin": {"net_unpaired_electrons": "0", "about": "No other spin of the crystal's own molecule was calculated."}, "sublimation": [{"change": "Ga(C14H23N2O2)(Me)2, crystal → Ga(C14H23N2O2)(Me)2, gas", "static_energy_kJ_per_mol": {"rev-vdW-DF2": 118.2, "r²SCAN-D4": 107.1, "r²SCAN+rVV10": 120.6, "PBE0-D4": 105.3, "range": "15.3 kJ/mol, 14% of their mean size"}, "enthalpy_at_298_K_kJ_per_mol_guessed_as_2RT_less": {"rev-vdW-DF2": 113.2, "r²SCAN-D4": 102.2, "r²SCAN+rVV10": 115.7, "PBE0-D4": 100.4, "range": "15.3 kJ/mol, 14% of their mean size"}}], "parts_of_the_first_static_energy_kJ_per_mol": {"parting_the_rigid_molecules_in_rev-vdW-DF2": 121.9, "their_relaxing_in_the_gas_in_rev-vdW-DF2": -3.7, "the_D4_term_of_r²SCAN-D4": 72.4, "the_D4_term_of_PBE0-D4": 114.2}, "in_rev-vdW-DF2": {"mean_bonds_Å": {"relaxed_crystal": {"Ga–N": 1.983, "Ga–C": 1.986}, "gas": {"Ga–N": 1.988, "Ga–C": 1.984}}, "crystal": {"density_g_per_cm3": 1.299, "short_contacts_between_molecules_Å": {"O···H": 2.35, "H···H": 2.17, "C···C": 3.31}, "space_group": "P2_12_12_1", "hall_symbol": "P 2ac 2ab", "cell_Å_and_degrees": [12.43, 16.725, 17.276, 90.0, 90.0, 90.0], "fractional_sites": "Ga 0.5104 0.1901 0.6806; Ga 0.9862 0.8153 0.6824; O 0.5919 0.1468 0.4507; O 0.4458 0.9533 0.6211; O 0.8088 0.0036 0.5898; O 0.1445 0.9146 0.4927; N 0.5611 0.1911 0.5718; N 0.4718 0.0753 0.6734; N 0.8872 0.9044 0.6575; N 0.0816 0.8447 0.5947; C 0.5539 0.1299 0.5231; C 0.4785 0.0310 0.6096; C 0.5143 0.0522 0.5356; C 0.5134 0.9931 0.4696; C 0.7778 0.3501 0.5308; C 0.8026 0.2045 0.5642; C 0.2291 0.0458 0.6813; C 0.2596 0.0135 0.8231; C 0.6183 0.2316 0.4485; C 0.4294 0.9432 0.7040; C 0.6155 0.2587 0.5336; C 0.4198 0.0288 0.7353; C 0.7272 0.2765 0.5688; C 0.3032 0.0563 0.7514; C 0.6268 0.2042 0.7582; C 0.3826 0.2608 0.6902; C 0.8946 0.9526 0.5966; C 0.0643 0.9051 0.5462; C 0.9770 0.9579 0.5414; C 0.9733 0.0183 0.4768; C 0.7303 0.9899 0.8298; C 0.8951 0.0473 0.7633; C 0.2547 0.6725 0.5170; C 0.0810 0.7272 0.4613; C 0.7303 0.9798 0.6479; C 0.2319 0.8612 0.5151; C 0.7946 0.9283 0.7051; C 0.1788 0.8011 0.5704; C 0.8290 0.9720 0.7799; C 0.1515 0.7193 0.5336; C 0.9052 0.7139 0.6669; C 0.0704 0.8365 0.7773; H 0.4608 0.9422 0.4828; H 0.5944 0.9693 0.4569; H 0.4840 0.0213 0.4160; H 0.8515 0.3676 0.5618; H 0.7231 0.4021 0.5309; H 0.8009 0.3376 0.4703; H 0.7658 0.1499 0.5880; H 0.8770 0.2162 0.5969; H 0.8260 0.1918 0.5037; H 0.1506 0.0742 0.6923; H 0.2632 0.0730 0.6286; H 0.2131 0.9820 0.6691; H 0.1774 0.0340 0.8365; H 0.3103 0.0250 0.8742; H 0.2556 0.9483 0.8141; H 0.5576 0.2621 0.4125; H 0.6976 0.2374 0.4210; H 0.4996 0.9108 0.7276; H 0.3566 0.9068 0.7120; H 0.5655 0.3130 0.5397; H 0.4662 0.0353 0.7896; H 0.7130 0.2904 0.6306; H 0.3082 0.1209 0.7648; H 0.6448 0.2683 0.7663; H 0.7023 0.1737 0.7427; H 0.5997 0.1809 0.8147; H 0.3936 0.3151 0.6547; H 0.3717 0.2797 0.7509; H 0.3081 0.2311 0.6712; H 0.0458 0.0564 0.4768; H 0.9025 0.0570 0.4826; H 0.9695 0.9894 0.4193; H 0.6845 0.9349 0.8420; H 0.6757 0.0329 0.8013; H 0.7538 0.0160 0.8858; H 0.9681 0.0332 0.7298; H 0.9204 0.0757 0.8179; H 0.8485 0.0921 0.7305; H 0.3059 0.6682 0.5690; H 0.3024 0.7006 0.4705; H 0.2361 0.6111 0.4982; H 0.0568 0.6678 0.4397; H 0.1245 0.7578 0.4140; H 0.0069 0.7614 0.4733; H 0.6664 0.9456 0.6185; H 0.6956 0.0345 0.6728; H 0.2944 0.8975 0.5438; H 0.2646 0.8347 0.4619; H 0.7480 0.8748 0.7219; H 0.2310 0.7900 0.6211; H 0.8804 0.9297 0.8123; H 0.1052 0.6862 0.5780; H 0.9306 0.6675 0.7082; H 0.9162 0.6901 0.6080; H 0.8185 0.7247 0.6758; H 0.1429 0.7984 0.7785; H 0.0243 0.8251 0.8305; H 0.0963 0.8994 0.7782"}, "gas": {"Ga(C14H23N2O2)(Me)2": {"search": "The learned potential OrbMol-v2 relaxed 24 shaken starts, with any groups turned, and no other isomer tried. DFT relaxed the shape that it has in the crystal's start, and the potential's lowest. They ended within 0.3 kJ/mol.", "ligand_atoms_at_bonding_distance": "Ga has 2 C and 2 N", "dipole_D": 0.41, "structure_Å": "Ga -0.715 0.423 1.031; O -0.680 -0.195 -3.099; O 2.944 -1.161 -0.203; N -1.033 0.290 -0.927; N 1.117 -0.321 0.817; C -0.178 -0.199 -1.823; C 1.665 -0.689 -0.338; C 1.125 -0.680 -1.633; C 1.958 -1.179 -2.788; C -3.631 2.815 -2.201; C -1.103 2.984 -2.294; C 1.334 -3.115 1.942; C 2.409 -2.066 3.984; C -2.085 0.157 -3.004; C 3.345 -0.920 1.172; C -2.231 0.793 -1.612; C 2.028 -0.654 1.920; C -2.305 2.336 -1.604; C 1.509 -1.839 2.767; C -0.520 2.297 1.651; C -1.958 -0.844 1.917; H 2.350 -2.191 -2.596; H 2.829 -0.530 -2.978; H 1.357 -1.213 -3.704; H -3.725 3.908 -2.116; H -4.493 2.360 -1.687; H -3.706 2.564 -3.273; H -0.155 2.639 -1.856; H -1.145 4.079 -2.190; H -1.083 2.756 -3.373; H 0.877 -3.908 2.554; H 0.682 -2.944 1.071; H 2.300 -3.498 1.575; H 1.994 -2.850 4.634; H 2.515 -1.149 4.585; H 3.420 -2.393 3.685; H -2.676 -0.768 -3.106; H -2.316 0.833 -3.838; H 4.017 -0.047 1.182; H 3.892 -1.806 1.520; H -3.136 0.407 -1.108; H 2.136 0.219 2.588; H -2.285 2.633 -0.540; H 0.512 -1.533 3.133; H -1.496 2.781 1.815; H 0.051 2.901 0.929; H 0.019 2.323 2.613; H -3.001 -0.579 1.677; H -1.862 -0.819 3.014; H -1.787 -1.877 1.577"}}}, "run_times": ["r²SCAN single point on a molecule, to choose its spin, in VASP (50 atoms): 59 s on 16 vCPUs (AMD EPYC).", "rev-vdW-DF2 relaxation of a crystal and its cell in VASP (400 atoms): 7,939 s on 32 vCPUs (AMD EPYC).", "single points on a crystal, up to r²SCAN+rVV10, in VASP (400 atoms): 1,976 s on 32 vCPUs (AMD EPYC).", "single points on a crystal, up to PBE0, in VASP (400 atoms): 16,802 s on 32 vCPUs (Intel Xeon).", "rev-vdW-DF2 single point on a molecule in its crystal's shape, in VASP, 2 runs (50 atoms): 168 to 383 s each on 16 vCPUs (AMD EPYC, Intel Xeon).", "a search of a molecule's shapes, with the learned potential OrbMol-v2 (50 atoms): 167 s on 8 vCPUs (AMD EPYC).", "rev-vdW-DF2 relaxation of a molecule in VASP, 2 runs (50 atoms): 443 to 835 s each on 16 vCPUs (AMD EPYC).", "single points on a molecule, up to r²SCAN+rVV10, in VASP (50 atoms): 461 s on 16 vCPUs (AMD EPYC).", "single points on a molecule, up to PBE0, in VASP (50 atoms): 978 s on 16 vCPUs (Intel Xeon)."]}